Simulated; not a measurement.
{"formula": "NbO2", "space_group": "P4_2/mnm", "property": "electron–phonon coupling and superconductivity", "method": {"name": "An attempt at harmonic phonons and their coupling to the electrons by linear response in r²SCAN, without spin–orbit coupling", "program": "dft", "known_error": "In our tests, several metals that have been made had an imaginary phonon in PBEsol, and of the 48 that didn't, three had one in r²SCAN."}, "notes": ["The remaining notes are on the crystal's structure and ground state.", "A real form can lie above another if it is made at high pressure or temperature. DFT can also misrank two forms, as r²SCAN puts rutile above anatase, and hcp Co above bcc."], "structure": {"cell": {"a": 4.94, "c": 2.895}, "sites": [["Nb", "2a", 0, 0, 0], ["O", "4f", 0.2873, 0.2873, 0]], "relaxed_in": "r²SCAN", "starting_structure": "a calculated one from the Materials Project"}, "values": {"electron_phonon_coupling_lambda": null, "superconducting_temperature_K": null}, "ground_state": {"method": "r²SCAN", "program": "dft", "energy_above_hull_meV_per_atom": 51, "magnetic_order": "none"}, "notes_on_the_results": {"notes": ["No value is given. In r²SCAN it has an imaginary harmonic phonon, of 8.8i meV at q = (0.25, 0.25, 0.25) in the reciprocal axes of the cell that is given. The crystal may distort, or be held by its atoms' own motion, or the functional may be wrong. In that phonon, O has 56% of the atoms' mean square displacement and Nb 44%. That displacement is 76% along c and 24% in the plane of a and b. Of the mean square motion between O and its nearest neighbours (Nb), 20% is along the bonds and the rest across them. The run stops at the first phonon past about 2.5i meV, so any that it hadn't reached may be more strongly imaginary.", "The remaining notes are on the crystal's structure and ground state.", "The crystal lies 51 meV per atom above another structure of this formula, one from the Materials Project in space group I4_1/a."]}, "run_times": {"this_property": ["r²SCAN single point, 2 runs (6 atoms): 3 s (128 k-points) and 7 s (1,176 k-points) on 4 vCPUs.", "r²SCAN relaxation (6 atoms, 512 k-points, 5 steps): 6 s on 4 vCPUs (Intel Xeon 6975P-C).", "r²SCAN DFPT electron–phonon coupling with its ground state, Boltzmann resistivity and Eliashberg equations, stopped early after an imaginary phonon (6 atoms, 432 k-points, 16-point q-mesh): 5.3 min on 16 vCPUs (AMD EPYC).", "Together these used 85 vCPU-minutes."]}}